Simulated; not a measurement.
{"property": "adsorption energy", "adsorbate": "WCl5", "adsorbate_name": "tungsten pentachloride", "adsorbate_formula": "Cl5W", "surface": "W(110), with half a layer of O in threefold hollows (2×1)", "series": ["Adsorption of compounds of W on W(110), with half a layer of O in threefold hollows (2×1), changing the ligands", "Adsorption of the compounds MCl5 on W(110), with half a layer of O in threefold hollows (2×1), changing the central atom M", "Adsorption of WCl5 on metals with adsorbed O, changing the metal, with its usual cover of O"], "definition": "The energy of the slab with one adsorbate, less those of the relaxed clean slab and the free adsorbate, so that a negative one means binding. It has no zero-point, thermal or spin–orbit term.", "method": "Plane-wave PAW DFT, with a dipole correction and Gaussian smearing of 0.2 eV, extrapolated to none. r²SCAN+rVV10 relaxed the slabs at a cutoff of 570 eV with a Γ-centred 3×3 mesh. rev-vdW-DF2 and vdW-DF2 each relaxed the lowest structure and its references again, with no search of its own (so a looser form may be lower in it) and with the slab scaled to its own lattice, at 510 eV (570 for vdW-DF2). The free adsorbate is in a box, at Γ with 0.01 eV of smearing. The DFT code's cutoffs are the middle of a smooth edge, and its single points have its search for lower electronic states. Its runs with the adsorbate are spin-polarised, with a free moment.", "slab": "The slab was cut from the bulk crystal, with 4 atomic layers. The lowest 2 are held at the bulk's places. Its cell has 64 W and 8 O, and one adsorbate on one side, which is 0.88 per nm².", "search": "The learned potential PET-MAD with D3 and another learned potential proposed poses from 208 starts and 48 further moves. DFT took a few steps in 13 trials, and went on to relax 5. The search was for the whole molecule, and didn't look for its reactions, whose products may lie much lower. Starts were put in contact, so a barrier may lie between the gas and a structure here.", "known_errors": "This sort of face wasn't checked against measurements. On others r²SCAN+rVV10 mostly bound small adsorbates too strongly, with mean errors of 23% for atoms, radicals and CO on bare metals, 31% for other molecules there and 41% on bare conducting compounds. Against the RPA on its own structures, on Cu, Ru, Mo and TiN, r²SCAN+rVV10 bound molecules more strongly by 0.42 eV on average (44%, in 38 cases), and atoms and radicals by 0.45 eV (12%, in 17). rev-vdW-DF2 did so by 21% and 13%. In 70 random cases, two searches that were at least as thorough as this one differed by over 0.05 eV in five (by up to 1.2 eV, or about 50%), and in a sixth only one of them found a minimum with the molecule whole. So a lower structure is missed in a few per cent or more. In 25 cases, 1.3 to 2 times the area moved the energy by 0.02 eV on average (1%), and 0.19 at most. On ten metallic faces two more held layers moved CO's and O's energies by 0.06 eV on average (2%), and by 0.13 at most.", "doubts": ["Some of these results are doubtful; see the notes after them."], "adsorption_energy_eV": {"r²SCAN+rVV10": -2.23, "rev-vdW-DF2": null, "vdW-DF2": null}, "why_null": {"rev-vdW-DF2": "It didn't keep this form in that functional. It is split into Cl4W (bonded to the surface's O and W) and Cl (bonded to the surface's W). Within the adsorbate 1 W–Cl bond opened.", "vdW-DF2": "It didn't keep this form in that functional. It is split into Cl4W (bonded to the surface's O and W) and Cl (bonded to the surface's W). Within the adsorbate 1 W–Cl bond opened. Within the slab 1 W–O bond opened."}, "lower_product_from_another_start": {"about": "So in r²SCAN+rVV10 the whole adsorbate is at best metastable. The barrier to this wasn't calculated and may be high, and other products may lie lower.", "binding": "It is split into Cl4W (bonded to the surface's O and W) and Cl (bonded to the surface's W). Within the adsorbate 1 W–Cl bond opened.", "energy_from_the_same_zero_eV": {"r²SCAN+rVV10": -3.51, "rev-vdW-DF2": -3.19, "vdW-DF2": -1.83}}, "in_r²SCAN+rVV10": {"geometry": {"about": "A bond here is a distance within 0.4 Å of the sum of two covalent radii, or 0.3 Å with H.", "binding": "Its W is bonded to 1 O of the surface; 1 of its Cl is bonded to 2 W of the surface; 1 of its Cl is bonded to 3 W of the surface.", "bonds_to_the_surface": {"adsorbate W (which had bonds to 5 Cl) to surface O (which had bonds to 3 W)": {"ang": [2.05], "bond_index_ICOBI": [0.52]}, "adsorbate Cl (which had bonds to 1 W) to surface W (which had 1 O among its neighbours)": {"ang": [2.51, 2.6, 2.65], "bond_index_ICOBI": [0.38, 0.26, 0.24]}, "adsorbate Cl (which had bonds to 1 W) to surface W (which had 2 O among its neighbours)": {"ang": [2.85, 2.87], "bond_index_ICOBI": [0.11, 0.14]}}, "height_of_its_lowest_Cl_over_the_outermost_O_ang": 0.93, "its_most_changed_bonds_free_and_adsorbed_ang": {"W–Cl": [[2.225, 2.72], [2.31, 2.64], [2.234, 2.29], [2.309, 2.266]]}, "largest_move_in_the_slab_but_for_H_ang": {"O": 0.21}, "shortest_distance_to_its_periodic_images_ang": 7.5}, "parts_of_the_energy_eV": {"straining_the_slab": 0.44, "straining_the_adsorbate": 2.44, "joining_the_two_in_those_shapes": -5.11}, "rVV10's_term_within_the_whole_eV": -0.82, "bader_charges_e": {"net_on_the_adsorbate's_atoms": -0.52, "at_its_closest_bonds_before_and_after": {"adsorbate W (which had bonds to 5 Cl)": [2.25, 2.08], "surface O (which had bonds to 3 W)": [-1.14, -1.24], "surface W (which had 1 O among its neighbours)": [0.38, 0.57], "adsorbate Cl (which had bonds to 1 W)": [-0.42, -0.58]}}, "dipole_of_the_free_adsorbate_debye": 0.58, "work_function_clean_and_covered_eV": [5.13, 5.62], "d_band_centre_of_the_clean_site_from_the_fermi_level_eV": {"W": -0.18}, "moments_muB": {"free_adsorbate": 1.0, "clean_slab": 0.0, "slab_with_the_adsorbate": 1.87, "of_which_on_the_adsorbate_by_hirshfeld": 1.77}, "vibrations": {"about": "Harmonic and unscaled. The slab is fixed but for atoms bonded to the adsorbate (unless 6.5 or more times as heavy as their partner), so some modes are partly the slab's. The zero-point change is with all of it fixed. The adsorbed list has only modes with over 12% of their kinetic energy on the adsorbate, so it may lack the W–O stretching against the surface, in which mostly the slab's lighter atom moves. Modes against the surface are rough, and those under 100 cm⁻¹ aren't listed.", "free_per_cm": [420, 410, 390, 362, 335, 188, 169, 166, 143, 108], "adsorbed_per_cm": [404, 393, 376, 359, 249, 235, 199, 169, 157, 154, 150, 147, 146, 144, 134, 131, 127, 125, 118, 116, 111, 107], "change_of_zero_point_energy_on_adsorption_eV": 0.01}, "other_relaxed_structures": [{"binding": "Its W is bonded to 1 O of the surface; 2 of its Cl are each bonded to 2 W of the surface.", "closest_bonds": ["adsorbate W (which had bonds to 5 Cl) to surface O (which had bonds to 3 W), 2.03 Å", "adsorbate Cl (which had bonds to 1 W) to surface W (which had 2 O among its neighbours), 2.56 Å"], "energy_from_the_same_zero_eV": -2.21}], "structure": {"about": "In Å, from the slab's nearest atom, with z along the outward normal.", "cell_ang": [[10.951, 0.0, 0.0], [-3.65, 10.325, 0.0], [0.0, 0.0, 29.0]], "adsorbate": ["W -0.48 -0.62 1.90", "Cl -2.68 0.34 0.79", "Cl -1.60 -2.94 1.03", "Cl -1.91 -0.88 3.63", "Cl 1.30 -1.72 2.70", "Cl 0.31 1.43 2.52"], "nearest_atoms_of_the_slab": ["O 0.00 0.00 0.00", "W -0.62 -3.36 -1.24", "W -2.46 1.84 -1.31", "W -1.54 -0.74 -1.34", "O 0.92 -2.47 -0.17", "W -4.20 -0.84 -1.31", "W -3.26 -3.42 -1.27", "O -0.97 2.72 -0.14", "O -5.60 0.10 -0.17", "O -3.77 -5.10 -0.14", "O -4.69 -2.50 -0.15", "W -5.10 1.75 -1.31", "W 1.34 -0.84 -1.32", "W 0.39 1.75 -1.29"]}}, "orbital_levels_from_the_vacuum_eV": {"about": "An empty level within 1.2 eV of the vacuum is left out.", "r²SCAN+rVV10": {"free_adsorbate": {"highest_filled": -5.87, "lowest_empty": -5.34}}}, "notes_on_the_results": {"doubts": ["It counts as whole, but has 1 W–Cl bond stretched by over 18%, and so has gone part of the way to a reaction."]}, "runs_below": "They are those on the slab with its adsorbate, and any that ran out of memory. The references' had like inputs, and are left out with their warnings. The first steps were stopped after six on purpose, which the DFT code can call a failure.", "run_times": ["relaxations with a learned potential, and not DFT (78 atoms): 18 s on one shared H100.", "search for poses with the learned potential PET-MAD-S 1.6.0 and D3 (78 atoms): 768 s on 16 vCPUs (AMD EPYC).", "r²SCAN+rVV10 first steps from several poses in the DFT code, 4 runs (78 atoms): 1,218 to 3,347 s each on 16 vCPUs (AMD EPYC, Intel Xeon).", "r²SCAN+rVV10 relaxation, 3 runs (78 atoms): 322 to 621 s each on 16 vCPUs (AMD EPYC).", "run in the DFT code that needed more memory, 2 runs: 1,143 to 1,300 s each on 16 vCPUs (Intel Xeon).", "r²SCAN+rVV10 forces at displaced structures, for vibrations, in the DFT code (78 atoms): 9,797 s on 32 vCPUs (Intel Xeon).", "r²SCAN+rVV10 single point (78 atoms): 506 s on 32 vCPUs (AMD EPYC).", "r²SCAN+rVV10 single point, 2 runs (78 atoms): 478 to 688 s each on 16 vCPUs (AMD EPYC).", "run in the DFT code that needed more memory: 581 s on 8 vCPUs (Intel Xeon).", "rev-vdW-DF2 relaxation, 2 runs (78 atoms): 607 to 2,154 s each on 16 vCPUs (AMD EPYC).", "rev-vdW-DF2 single point, 2 runs (78 atoms): 44 to 65 s each on 16 vCPUs (AMD EPYC).", "vdW-DF2 relaxation, 2 runs (78 atoms): 636 to 1,595 s each on 16 vCPUs (AMD EPYC).", "vdW-DF2 single point, 2 runs (78 atoms): 155 to 258 s each on 32 vCPUs (AMD EPYC)."]}